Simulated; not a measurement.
{"formula": "Ti3Ge", "space_group": "I-4", "property": "Bader charges", "method": {"name": "r²SCAN, with Bader's analysis of the density", "program": "our DFT code", "known_error": "In our tests on over 100 crystals, our DFT code's and VASP's mean charges of an element differed by 0.01 e in the median, and by about 0.3 e at most, in perchlorates, where our DFT code's match a calculation with all the electrons."}, "notes": ["Sites are numbered by element in the order of the structure's list, and are given only where an element's atoms differ by 0.05 e or more.", "A Bader charge is not an oxidation state: in a salt it's usually smaller, and in an alloy it also counts how the atoms share the space.", "Our own script averages the atoms' charges, and gives any maximum of the density on a bond between two like atoms of a non-metal or metalloid to those atoms.", "Electrons between the atoms, as in an electride, count as an atom's unless the density has a maximum there.", "The remaining notes are on the crystal's structure and ground state.", "A real form can lie above another if it is made at high pressure or temperature. DFT can also misrank two forms, as r²SCAN puts rutile above anatase, and hcp Co above bcc."], "caution": "The crystal's structure or ground state is in some doubt; see the notes after the results.", "values": {"mean_charges_e": {"Ti": 0.7, "Ge": -2.1}, "charges_of_unlike_sites_e": {"Ti1": 0.92, "Ti2": 0.56, "Ti3": 0.62}, "mean_basin_volumes_Å3": {"Ti": 14.2, "Ge": 24.5}}, "structure": {"cell": {"a": 10.205, "c": 5.143}, "sites": [["Ti", "8g", 0.0281, 0.1449, 0.2313], ["Ti", "8g", 0.0834, 0.6073, 0.0358], ["Ti", "8g", 0.1842, 0.7172, 0.4933], ["Ge", "8g", 0.037, 0.2081, 0.7264]], "relaxed_in": "r²SCAN", "starting_structure": "a calculated one from the Materials Project"}, "ground_state": {"method": "r²SCAN", "program": "our DFT code", "energy_above_hull_meV_per_atom": 16, "magnetic_order": "antiferromagnetic", "kind_of_order_is_decided_in_this_method": false}, "notes_on_the_results": {"notes": ["The remaining notes are on the crystal's structure and ground state.", "Another structure of this formula, one built by analogy in space group P4_2/n, lies 10 meV per atom below the crystal.", "The magnetic order is undecided, since the lowest states are too close to rank with confidence. DFT often gives a metal weak moments that the real one lacks, so this one's may not be real."]}, "run_times": {"this_property": ["Our DFT code, r²SCAN single point with Bader charges (16 atoms, 320 k-points, spin-polarised): 3.6 min on 16 vCPUs (AMD EPYC)."]}}